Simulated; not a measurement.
{"formula": "Cu12Zn3Ga", "space_group": "P4/mmm", "property": "electric field gradients and quadrupole couplings", "method": {"name": "r²SCAN", "program": "dft", "known_error": "In our tests on 74 crystals, 83 quadrupole couplings of various elements lay typically 10% from the measured ones, and within 25% four times in five, though small ones can be far off."}, "notes": ["The gradients are for atoms at rest. Vzz is the tensor's principal value of largest size. A coupling is the size of eQVzz/h, for the isotope's tabulated quadrupole moment Q (Stone, IAEA, INDC(NDS)-0833, 2021). A site's number counts its element's sites in the structure's order."], "caution": "Some of these results are doubtful; see the notes after them.", "structure": {"cell": {"a": 3.635, "c": 14.487}, "sites": [["Cu", "1a", 0, 0, 0], ["Cu", "1b", 0, 0, 0.5], ["Cu", "2g", 0, 0, 0.249], ["Cu", "4i", 0, 0.5, 0.1244], ["Cu", "4i", 0, 0.5, 0.3741], ["Zn", "1c", 0.5, 0.5, 0], ["Zn", "2h", 0.5, 0.5, 0.2488], ["Ga", "1d", 0.5, 0.5, 0.5]], "relaxed_in": "r²SCAN", "starting_structure": "a calculated one from the Alexandria database"}, "values": {"sites": {"Cu1": {"Vzz_1e21_V_per_m2": -1.89, "asymmetry": 0.0, "Vzz_axis": "along c", "isotope": "63Cu", "quadrupole_coupling_size_MHz": 10.0, "highest_NQR_line_MHz": 5.02}, "Cu2": {"Vzz_1e21_V_per_m2": -2.98, "asymmetry": 0.0, "Vzz_axis": "along c", "isotope": "63Cu", "quadrupole_coupling_size_MHz": 15.9, "highest_NQR_line_MHz": 7.93}, "Cu3": {"Vzz_1e21_V_per_m2": -1.86, "asymmetry": 0.0, "Vzz_axis": "along c", "isotope": "63Cu", "quadrupole_coupling_size_MHz": 9.91, "highest_NQR_line_MHz": 4.95}, "Cu4": {"Vzz_1e21_V_per_m2": -2.0, "asymmetry": 0.0, "Vzz_axis": "at right angles to c", "isotope": "63Cu", "quadrupole_coupling_size_MHz": 10.7, "highest_NQR_line_MHz": 5.33}, "Cu5": {"Vzz_1e21_V_per_m2": -2.44, "asymmetry": 0.02, "Vzz_axis": "at right angles to c", "isotope": "63Cu", "quadrupole_coupling_size_MHz": 13.0, "highest_NQR_line_MHz": 6.49}, "Zn1": {"Vzz_1e21_V_per_m2": null}, "Zn2": {"Vzz_1e21_V_per_m2": 0.23, "asymmetry": 0.0, "isotope": "67Zn", "quadrupole_coupling_size_MHz": 0.677, "highest_NQR_line_MHz": 0.203}, "Ga": {"Vzz_1e21_V_per_m2": -0.39, "asymmetry": 0.0, "isotope": "69Ga", "quadrupole_coupling_size_MHz": 1.6, "highest_NQR_line_MHz": 0.802}}}, "ground_state": {"method": "r²SCAN", "program": "dft", "energy_above_hull_meV_per_atom": 4, "magnetic_order": "none"}, "notes_on_the_results": {"notes": ["In 10²¹ V/m², Vzz comes out as +0.12 (asymmetry 0.00) at Zn1. That isn't given as a value, since it changes much with the k-points.", "At Cu1, a coarser mesh of k-points changes the gradient by 8%.", "By Löwdin's projections, Cu2's d orbitals hold 9.75 electrons, and dxy + dx²−y² − (dxz + dyz)/2 − dz² is −0.04, with z along the axis of Vzz; Cu4's d orbitals hold 9.81 electrons, and dxy + dx²−y² − (dxz + dyz)/2 − dz² is 0.00, with z along the axis of Vzz; Cu5's d orbitals hold 9.78 electrons, and dxy + dx²−y² − (dxz + dyz)/2 − dz² is −0.02, with z along the axis of Vzz. These counts move charge from anions to cations, so they compare only between sites with like neighbours, and to about 0.03 electron. A positive imbalance makes Vzz more positive, but uneven p orbitals, which aren't counted, often outweigh it.", "At Zn2 and Ga, a coarser mesh of k-points may change the gradient by up to a quarter, or by 0.04 × 10²¹ V/m² where it is small."]}, "run_times": {"this_property": ["r²SCAN single point with electric field gradients (16 atoms, 972 k-points): 29 s on 16 vCPUs (Intel Xeon).", "r²SCAN single point with electric field gradients (16 atoms, 484 k-points): 45 s on 4 vCPUs (Intel Xeon).", "r²SCAN single point (16 atoms, 1,176 k-points): 53 s on 16 vCPUs (Intel Xeon).", "Together these used 25 vCPU-minutes."]}}